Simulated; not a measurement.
{"formula": "CsF·2H2O", "space_group": "Pmc2_1", "property": "refractive index and optical absorption", "method": {"name": "r²SCAN+rVV10 by independent particles, moved to HSE06's gap, without excitons, local fields, phonons or spin–orbit coupling", "program": "dft", "known_error": "In our tests on 54 crystals with direct gaps over 1.2 eV, it missed the refractive index measured below the gap by 3% on average, while Abbe numbers were about a quarter too high, and absorption near the edge was often only half the measured."}, "notes": ["Local fields would lower the index and the absorption most for light polarised perpendicular to its layers. In our tests on four layered semiconductors, that index less the one within the layers was 0.2 to 0.6 too high, so a large birefringence may be half the real one, and a small one many times too small or of the wrong sign.", "The onsets share the error of HSE06's gap. In our tests on 19 crystals other than halides to which it gave over 6 eV, HSE06 missed the measured gap, mostly an edge of absorption, by 0.65 eV on average, and was usually too narrow.", "The remaining notes are on the crystal's structure and ground state.", "The gap in r²SCAN+rVV10 is typically 20 to 30% too narrow, by our tests."], "structure": {"cell": {"a": 4.314, "b": 5.827, "c": 8.589}, "sites": [["Cs", "2a", 0, 0.1121, 0], ["O", "2a", 0, 0.332, 0.3135], ["O", "2b", 0.5, 0.2246, 0.6494], ["H", "2b", 0.5, 0.3115, 0.747], ["H", "2b", 0.5, 0.3446, 0.5694], ["H", "4c", 0.1824, 0.4135, 0.3534], ["F", "2b", 0.5, 0.4523, 0.9212]], "relaxed_in": "r²SCAN+rVV10", "starting_structure": "a guess, made by putting other elements into another crystal's structure, and relaxing or resizing it with learned potentials"}, "values": {"refractive_index_at_long_wavelengths": 1.44, "electronic_permittivity": 2.07, "refractive_index_at_589_nm": 1.45, "refractive_index_at_589_nm_by_polarisation": {"along a": 1.45, "along b": 1.44, "along c": 1.45}, "birefringence_at_long_wavelengths": 0.003, "birefringence_at_589_nm": 0.002, "abbe_number": 83, "onset_of_direct_absorption_at_1_per_μm_eV": 7.53, "onset_above_band_gap_eV": 0.4, "onset_of_direct_absorption_at_10_per_μm_eV": 8.76, "direct_absorption_at_589_nm_per_μm": 0, "efficiency_of_an_ideal_solar_cell_0.5_μm_thick_by_direct_absorption_percent": 0.0}, "ground_state": {"method": "r²SCAN+rVV10", "program": "dft", "energy_above_hull_meV_per_atom": 7, "magnetic_order": "none"}, "notes_on_the_results": {"notes": ["Every transition is moved up by 1.33 eV, which makes the least direct gap 7.22 eV, as in HSE06. The band gap in HSE06 is 7.13 eV, and without phonons nothing is absorbed between the two.", "The transition across r²SCAN+rVV10's least direct gap, at Γ, is weak: its Kane energy 2|p|²/m is 0.21 eV, as a mean over polarisations (0.00 along a, 0.00 along b and 0.64 along c). The first transition at that point whose mean Kane energy is 1 eV or more lies 1.20 eV higher.", "Direct absorption that is under 1 per μm, but can still matter in a thick piece, begins at the least direct gap of 7.22 eV.", "Some polarisation reaches 1 per μm at 7.40 eV, and at 8.07 eV all of them do, a spread of 0.67 eV. By axis, it is first reached at 7.40 eV along a, 8.07 eV along b and 7.51 eV along c.", "Up to 14 eV, the mean ε₂, smoothed by 0.1 eV, has peaks of 1.1 at 10.3 eV, 1.3 at 11.6 eV and 1.3 at 12.8 eV."]}, "run_times": {"this_property": ["HSE06 single point (16 atoms, 32 k-points): 14 s on 16 vCPUs (Intel Xeon).", "r²SCAN+rVV10 single point with independent-particle optics (16 atoms, 80 k-points, 40-point k-mesh for the optics, 83 bands, k·p interpolation between the k-points): 42 s on 4 vCPUs (Intel Xeon).", "r²SCAN+rVV10 single point with independent-particle optics (16 atoms, 80 k-points, 1 k-point for the optics, 33 empty bands): 31 s on 4 vCPUs (Intel Xeon).", "Together these used 8.6 vCPU-minutes."]}}